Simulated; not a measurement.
{"material": "amorphous SiO₂/largely crystalline HfO₂ with an oxide layer of 50% Ag and 50% Sr, at 10.9×10¹⁴ cations/cm²", "family": "thinner and thicker dipole layers between amorphous silica and largely crystalline hafnia", "design": {"dopant": "Ag", "codopant": "Sr", "share": 50, "cations": 12}, "added_cations_1e14_per_cm2": {"Ag": 5.44, "Sr": 5.44}, "method": "Learned potentials made this structure. NEP89 quenched the two films, and PET-MAD relaxed them, and then, with every mass set to 25 u, melted the middle of the stack at 5000 K, held it at 3200 K for 4.5 ps, cooled it to 1400 K in 9 ps and then to 100 K, and relaxed it. r²SCAN at 500 eV (PAW, Γ point, dipole correction) then relaxed it for up to 12 steps, towards 0.12 eV/Å. Atoms tagged 0 stayed where the potentials put them, and those tagged 2 moved as one body. The undoped stacks' and crystalline oxides' values were calculated beforehand in the DFT code, with the same PAW files. A threshold shift is the vacuum step of a blank, which is the same stack with a layer of HfO₂, less this stack's. The blank's layer has as many cations as this one. What HSE06 adds to the blank is taken from a blank with eight. No cell was tested for whether bonds still join the silica to the hafnia.", "check_against_measurements": "At this dose the method failed its check. With La, Al and Y, mean shifts from the blank were 0.37 V off, where predicting no shift gives 0.29, though the three came out in the measured order. From the stack with no layer, which wasn't the check's zero, they were 0.20 V off. The measured values were interpolated or scaled from other doses, and the other elements and quantities are unchecked at this one. No measured shift was compared for Ag. Measured with Sr alone, in other stacks: the most negative of five caps of unknown dose (Kirsch et al., Applied Physics Letters, 2008), whose shifts were 0.25 to 0.6 V in size (Sivasubramani et al., VLSI Symposium 2007).", "limits": "There is no silicon channel, gate metal or fixed charge, and the layer was put at the interface by hand. The potentials have no explicit long-range electrostatics. PET-MAD's energies favour large dipoles more than r²SCAN's do, so it probably exaggerates differences between layers. The slab's free faces can set its gap. The melt's height is fixed by an assumed volume for each oxide, which the added thickness mostly repeats.", "note": "This is one small glass. Its step scatters from glass to glass by 0.6 to 1.2 V, depending on the layer, so only the mean of many is a prediction. A state's shares are as the DFT code divides it among the atoms, and another division would give other shares.", "zero_of_the_shifts": "The blank only adds HfO₂ to HfO₂, which should shift nothing, yet its vacuum step lies 0.41 ± 0.05 V from that of the stack with no layer, for an unknown cause. So the zero of these shifts is unsure by about that much, and those from the blank were mostly more negative than the measured ones.", "threshold_shift_of_all_cells_V": {"mean": -1.502, "standard_error": 0.084, "cells": 121, "mean_from_the_stack_with_no_layer": -1.075}, "r2SCAN": {"vacuum_step_hafnia_less_silica_eV": -0.43, "slab_gap_eV": 1.528, "highest_filled_state_shares": {"O": 0.56, "Si": 0.0, "Hf": 0.03, "Sr": 0.01, "Ag": 0.4}, "lowest_empty_state_shares": {"O": 0.41, "Si": 0.03, "Hf": 0.02, "Sr": 0.03, "Ag": 0.52}, "threshold_shift_V": -1.641, "largest_force_left_eV_per_angstrom": 0.615, "dopants": {"Ag": {"effective_coordination_number": 2.39, "oxygen_bond_angstrom": 2.209, "share_of_its_oxygens_on_Si": 0.36, "share_of_its_oxygens_on_Hf": 0.55}, "Sr": {"effective_coordination_number": 5.3, "oxygen_bond_angstrom": 2.548, "share_of_its_oxygens_on_Si": 0.3, "share_of_its_oxygens_on_Hf": 0.7}}, "Si_O_Si_bridges": 45, "oxygens_on_one_Si": 6, "O_O_bonds": 0}, "structure_from_the_learned_potentials": {"cell_angstrom": [10.5, 10.5, 30.0], "elements": "O O O Si O O Si Si O O O O O O Si O O Si Si O O O Si O O Si Si Si Si O O O Si Si O O O O O O O O O Si O Si O O O O O O Si Si Si O Si O Si O Si O O Si O Si Si O O O O O O O Hf Hf O O O Hf O O O Hf O Hf Hf O O O O Hf O Hf O O Hf O Hf O Hf O O Hf O Hf O O O O O O Hf O O O O Hf Hf Hf O O O O O Hf O Hf O O O Hf Hf Hf O O Hf O Hf O O O O O Sr Ag Ag O Sr O Ag O Ag O O O Sr Sr O Sr O O Sr Ag Ag", "tags": "010101000100110001111001111100000010100001110011001100111000000011110011212111122111122221111111211112222122122221112211222111121211211221221121111111111111111111111", "positions_angstrom": [[1.491, 1.993, 8.781], [2.035, 3.808, 10.455], [9.067, 2.102, 5.275], [4.975, 8.345, 11.861], [9.126, 8.83, 7.433], [3.141, 5.365, 12.268], [10.117, 4.784, 8.157], [3.852, 3.66, 6.444], [1.049, 8.034, 7.5], [4.996, 8.354, 10.228], [8.272, 7.332, 5.432], [5.706, 0.946, 8.002], [7.553, 2.159, 9.692], [0.22, 10.189, 8.835], [5.2, 6.271, 7.059], [8.322, 10.027, 5.238], [3.523, 3.583, 8.004], [0.799, 0.868, 9.738], [2.085, 4.213, 12.042], [0.513, 4.69, 12.317], [8.658, 8.955, 11.881], [2.605, 4.09, 5.532], [10.39, 8.672, 8.435], [1.73, 10.475, 10.825], [9.247, 6.374, 11.774], [8.602, 2.13, 10.94], [7.466, 10.036, 11.435], [9.749, 4.86, 11.333], [1.323, 4.971, 5.906], [8.034, 4.657, 5.629], [4.728, 7.453, 6.053], [4.507, 6.543, 8.506], [7.152, 0.854, 8.753], [3.943, 8.838, 6.349], [2.467, 7.934, 10.019], [4.949, 4.838, 6.354], [10.037, 4.817, 9.755], [9.481, 3.463, 7.453], [6.614, 1.457, 5.556], [8.233, 0.871, 7.534], [0.058, 4.29, 5.167], [7.305, 10.106, 9.817], [2.344, 3.055, 13.178], [3.871, 7.895, 9.156], [1.112, 4.947, 7.534], [1.286, 8.006, 5.887], [10.088, 1.602, 10.569], [4.095, 2.354, 10.185], [4.82, 10.1, 5.922], [6.773, 6.34, 7.32], [8.652, 3.643, 11.597], [9.955, 7.853, 9.752], [9.26, 3.594, 5.836], [5.319, 1.043, 6.412], [2.86, 2.902, 9.34], [3.429, 8.955, 12.216], [3.56, 2.795, 14.347], [9.29, 6.03, 7.517], [9.034, 8.709, 5.808], [0.013, 8.662, 5.159], [8.076, 6.075, 6.436], [2.578, 8.879, 5.498], [1.52, 6.485, 5.409], [8.101, 0.973, 5.911], [6.091, 9.582, 12.198], [2.087, 8.918, 11.264], [9.774, 7.857, 11.34], [0.737, 8.263, 11.99], [3.565, 8.89, 7.928], [4.25, 2.17, 6.016], [4.812, 2.285, 13.414], [7.949, 1.009, 11.967], [6.871, 5.476, 24.135], [9.699, 4.406, 19.67], [4.159, 5.713, 24.235], [2.776, 9.637, 19.98], [1.873, 0.566, 18.26], [0.742, 10.106, 20.691], [7.535, 4.048, 21.062], [4.275, 1.811, 24.274], [8.183, 0.362, 24.277], [3.984, 5.839, 18.489], [4.186, 8.097, 20.142], [9.214, 10.262, 20.691], [7.674, 5.04, 18.417], [6.94, 7.404, 23.448], [1.377, 3.669, 22.666], [5.237, 7.426, 24.668], [10.457, 3.594, 24.254], [6.53, 2.176, 18.995], [3.536, 9.385, 16.299], [9.772, 4.722, 17.326], [2.858, 1.192, 20.696], [3.714, 0.686, 17.049], [4.851, 3.848, 20.666], [9.485, 10.0, 16.154], [9.533, 9.184, 24.07], [2.327, 6.457, 21.144], [4.394, 6.008, 20.39], [3.976, 2.474, 18.227], [1.16, 1.929, 19.63], [7.999, 8.162, 24.841], [8.286, 6.286, 22.304], [9.149, 5.213, 23.828], [5.666, 2.06, 22.841], [0.821, 5.591, 20.0], [2.689, 2.22, 23.192], [4.869, 5.5, 22.42], [6.012, 0.277, 20.817], [2.305, 5.126, 23.672], [2.954, 0.103, 24.434], [8.458, 9.117, 22.359], [6.361, 3.982, 22.686], [5.683, 8.201, 17.793], [3.142, 9.503, 22.102], [1.704, 3.768, 20.65], [10.232, 6.873, 24.314], [4.148, 9.04, 23.904], [5.971, 8.978, 19.667], [4.788, 1.966, 19.992], [4.606, 3.761, 24.749], [5.467, 0.121, 24.394], [7.994, 3.4, 23.733], [2.773, 6.67, 15.967], [9.84, 7.006, 20.054], [8.139, 5.9, 20.237], [9.624, 1.374, 19.482], [9.36, 1.905, 23.611], [8.661, 2.95, 17.305], [0.181, 0.456, 24.222], [6.346, 6.879, 20.318], [8.28, 2.914, 19.317], [6.803, 0.22, 22.768], [3.634, 7.733, 17.429], [8.37, 1.255, 21.853], [2.852, 7.454, 24.13], [1.662, 0.324, 22.701], [8.085, 9.27, 19.443], [1.269, 6.931, 22.923], [5.774, 8.875, 22.501], [0.342, 1.926, 22.081], [0.088, 5.283, 22.242], [0.811, 8.9, 23.037], [4.416, 10.334, 18.902], [5.202, 4.264, 11.896], [3.898, 0.922, 11.884], [4.12, 6.693, 14.338], [0.845, 3.093, 18.104], [6.042, 3.446, 16.962], [2.84, 1.808, 15.461], [7.354, 7.226, 16.946], [5.596, 1.066, 16.343], [8.889, 9.382, 14.274], [4.146, 4.072, 15.137], [0.302, 4.191, 15.716], [5.388, 7.001, 12.567], [0.23, 1.684, 16.267], [0.704, 6.189, 14.677], [9.288, 6.486, 16.357], [10.266, 8.297, 17.873], [2.103, 8.34, 18.573], [0.876, 5.836, 18.066], [2.648, 4.34, 17.083], [5.643, 0.214, 14.309], [7.489, 0.122, 16.461]]}, "structure_after_r2SCAN": {"cell_angstrom": [10.5, 10.5, 30.0], "elements": "O O O Si O O Si Si O O O O O O Si O O Si Si O O O Si O O Si Si Si Si O O O Si Si O O O O O O O O O Si O Si O O O O O O Si Si Si O Si O Si O Si O O Si O Si Si O O O O O O O Hf Hf O O O Hf O O O Hf O Hf Hf O O O O Hf O Hf O O Hf O Hf O Hf O O Hf O Hf O O O O O O Hf O O O O Hf Hf Hf O O O O O Hf O Hf O O O Hf Hf Hf O O Hf O Hf O O O O O Sr Ag Ag O Sr O Ag O Ag O O O Sr Sr O Sr O O Sr Ag Ag", "tags": "010101000100110001111001111100000010100001110011001100111000000011110011212111122111122221111111211112222122122221112211222111121211211221221121111111111111111111111", "positions_angstrom": [[1.491, 1.993, 8.781], [2.439, 3.912, 10.401], [9.067, 2.102, 5.275], [5.022, 8.488, 11.788], [9.126, 8.83, 7.433], [2.882, 5.729, 12.314], [10.117, 4.784, 8.157], [3.852, 3.66, 6.444], [1.049, 8.034, 7.5], [5.02, 8.401, 10.17], [8.272, 7.332, 5.432], [5.706, 0.946, 8.002], [7.551, 2.158, 9.679], [0.209, 10.192, 8.829], [5.2, 6.271, 7.059], [8.322, 10.027, 5.238], [3.523, 3.583, 8.004], [0.801, 0.868, 9.737], [2.203, 4.342, 11.95], [0.574, 4.401, 12.198], [8.681, 8.896, 11.793], [2.605, 4.09, 5.532], [10.39, 8.672, 8.435], [1.692, 10.475, 10.837], [9.388, 6.324, 11.786], [8.607, 2.131, 10.92], [7.556, 10.031, 11.405], [9.793, 4.789, 11.326], [1.323, 4.971, 5.906], [8.034, 4.657, 5.629], [4.728, 7.453, 6.053], [4.507, 6.543, 8.506], [7.152, 0.854, 8.753], [3.943, 8.838, 6.349], [2.482, 7.949, 10.013], [4.949, 4.838, 6.354], [10.077, 4.786, 9.744], [9.481, 3.463, 7.453], [6.614, 1.457, 5.556], [8.233, 0.871, 7.534], [0.058, 4.29, 5.167], [7.361, 10.099, 9.785], [2.79, 3.233, 12.982], [3.874, 7.902, 9.148], [1.112, 4.947, 7.534], [1.286, 8.006, 5.887], [10.105, 1.653, 10.533], [3.955, 1.772, 9.884], [4.82, 10.1, 5.922], [6.773, 6.34, 7.32], [8.631, 3.646, 11.57], [10.019, 7.813, 9.74], [9.26, 3.594, 5.836], [5.319, 1.043, 6.412], [2.907, 2.782, 9.282], [3.468, 8.988, 12.185], [3.927, 2.976, 14.202], [9.29, 6.03, 7.517], [9.034, 8.709, 5.808], [0.013, 8.662, 5.159], [8.076, 6.075, 6.436], [2.578, 8.879, 5.498], [1.52, 6.485, 5.409], [8.101, 0.973, 5.911], [6.143, 9.667, 12.126], [2.111, 8.948, 11.25], [9.825, 7.831, 11.33], [0.784, 8.254, 12.002], [3.565, 8.89, 7.928], [4.25, 2.17, 6.016], [5.146, 2.287, 13.406], [8.036, 0.987, 11.943], [7.289, 6.056, 23.797], [10.03, 4.992, 19.32], [4.577, 6.293, 23.897], [3.122, 10.169, 19.68], [2.299, 1.06, 18.048], [1.136, 10.652, 20.396], [7.928, 4.651, 20.701], [4.694, 2.39, 23.936], [8.601, 0.942, 23.939], [4.416, 6.287, 18.183], [4.532, 8.591, 19.677], [9.614, 10.745, 20.357], [8.149, 5.968, 17.962], [7.359, 7.984, 23.111], [1.795, 4.249, 22.328], [5.656, 8.006, 24.33], [10.875, 4.174, 23.916], [6.939, 2.824, 18.784], [3.976, 9.87, 16.046], [10.105, 5.338, 16.959], [3.25, 1.733, 20.438], [4.132, 1.203, 16.889], [5.242, 4.388, 20.406], [9.778, 10.582, 15.96], [9.952, 9.764, 23.732], [2.725, 7.01, 20.787], [4.772, 6.535, 20.097], [4.352, 3.014, 18.008], [1.565, 2.469, 19.358], [8.418, 8.742, 24.504], [8.704, 6.866, 21.966], [9.568, 5.793, 23.491], [6.084, 2.64, 22.504], [1.195, 6.139, 19.662], [3.108, 2.8, 22.855], [5.288, 6.08, 22.082], [6.472, 0.83, 20.486], [2.723, 5.706, 23.334], [3.372, 0.682, 24.096], [8.876, 9.697, 22.022], [6.779, 4.562, 22.349], [6.077, 8.761, 17.501], [3.552, 10.032, 21.758], [2.098, 4.336, 20.306], [10.651, 7.453, 23.977], [4.567, 9.62, 23.566], [6.377, 9.505, 19.385], [5.201, 2.505, 19.762], [5.025, 4.341, 24.411], [5.885, 0.701, 24.057], [8.412, 3.98, 23.395], [3.221, 7.139, 15.791], [10.272, 7.591, 19.755], [8.536, 6.515, 19.886], [10.047, 1.844, 19.141], [9.779, 2.485, 23.274], [8.977, 3.586, 17.111], [0.6, 1.036, 23.884], [6.709, 7.439, 20.046], [8.746, 3.379, 19.13], [7.221, 0.8, 22.431], [4.043, 8.225, 17.284], [8.797, 1.833, 21.48], [3.27, 8.034, 23.792], [2.081, 0.904, 22.363], [8.469, 9.739, 19.133], [1.687, 7.511, 22.585], [6.192, 9.454, 22.163], [0.759, 2.511, 21.727], [0.503, 5.853, 21.892], [1.229, 9.48, 22.7], [4.817, 10.876, 18.68], [5.243, 4.761, 12.336], [4.201, 1.056, 11.872], [4.762, 7.328, 14.44], [1.211, 3.604, 17.827], [6.439, 3.993, 16.773], [3.087, 2.265, 15.399], [7.631, 7.744, 16.465], [5.943, 1.649, 16.16], [8.885, 9.211, 14.591], [4.535, 4.404, 14.72], [0.65, 4.7, 15.404], [5.548, 7.162, 12.484], [0.526, 2.203, 16.014], [1.328, 6.624, 14.277], [9.692, 7.087, 15.854], [10.615, 8.84, 17.515], [2.428, 8.869, 18.262], [1.224, 6.367, 17.71], [3.01, 4.8, 16.786], [5.674, -0.129, 14.532], [7.816, 0.769, 16.125]]}, "run_times": ["melt and quench of 2 cells with the learned potential PET-MAD, 64 runs (165 atoms): 2,866 to 7,043 s each on 4 vCPUs (AMD EPYC, Intel Xeon).", "r²SCAN relaxation, 124 runs (165 atoms): 115 to 1,288 s each on 16 vCPUs (AMD EPYC, Intel Xeon).", "HSE06 single point, 4 runs (165 atoms): 513 to 999 s each on 16 vCPUs (AMD EPYC, Intel Xeon)."]}